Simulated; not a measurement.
{"formula": "Cu2Mg11O13", "space_group": "C2/m", "property": "band gap and magnetic moments under pressure", "method": {"name": "r²SCAN, from cells of slightly less and more volume with the shape and atoms relaxed, at 0 K", "program": "dft", "known_error": "In our tests of r²SCAN on nine mostly stiff crystals without moments, the gap's dE/d ln V was on average 1.0 eV from the measured one and its dE/dP 7 meV per GPa, though a soft crystal's error per GPa can be many times that, and those tests say nothing of a magnet's slopes."}, "notes": ["The remaining notes are on the crystal's structure and ground state.", "r²SCAN can choose the wrong magnetic order, or give one to a crystal that really has none."], "caution": "The crystal's structure or ground state is in some doubt; see the notes after the results.", "values": {"gap_slope_with_pressure_meV_per_GPa": -14.1, "gap_slope_with_log_volume_eV": 2.22, "least_direct_gap_slope_with_log_volume_eV": 1.85, "log_moment_slope_with_log_volume": -0.12, "hydrostatic_bulk_modulus_GPa": 158}, "structure": {"cell": {"a": 38.923, "b": 4.165, "c": 3.002, "beta": 91.58}, "sites": [["Cu", "4i", 0.1537, 0, 0.1348], ["Mg", "2a", 0, 0, 0], ["Mg", "4i", 0.0764, 0, 0.0252], ["Mg", "4i", 0.231, 0, 0.2443], ["Mg", "4i", 0.3076, 0, 0.3008], ["Mg", "4i", 0.385, 0, 0.4298], ["Mg", "4i", 0.4617, 0, 0.4871], ["O", "2b", 0, 0.5, 0], ["O", "4i", 0.0382, 0, 0.5135], ["O", "4i", 0.1137, 0, 0.5236], ["O", "4i", 0.1937, 0, 0.7457], ["O", "4i", 0.2692, 0, 0.7585], ["O", "4i", 0.3463, 0, 0.8651], ["O", "4i", 0.4234, 0, 0.9716]], "relaxed_in": "r²SCAN", "starting_structure": "a calculated one from the Materials Project"}, "ground_state": {"method": "r²SCAN", "program": "dft", "energy_above_hull_meV_per_atom": 29, "band_gap_eV": 1.1, "magnetic_order": "antiferromagnetic"}, "notes_on_the_results": {"notes": ["With 2% less and more volume (steps of 0.02 in ln V), and the shape and atoms relaxed, in the same magnetic order, the pressure changes by +3.32 and −3.00 GPa, which is a bulk modulus of 158 GPa. Each 1% of volume changes a by 0.36%, b by 0.26% and c by 0.38%, and the angles too.", "The r²SCAN gap changes by −45 meV when squeezed and by +44 meV when stretched, so dE/d ln V is 2.22 eV and dE/dP is −14.1 meV per GPa.", "The least direct gap changes by −37 meV when squeezed and by +37 meV when stretched, so its dE/d ln V is 1.85 eV and its dE/dP is −11.7 meV per GPa.", "The integral of the spin density's size, which is 0.07 μB per atom, changes by +0.19% when squeezed and by −0.28% when stretched, so d ln m/d ln V is −0.12.", "The remaining notes are on the crystal's structure and ground state.", "The crystal's relaxation began in space group Immm with 26 atoms in the primitive cell, and didn't keep that symmetry.", "Against the structure on which the magnetic orders were first compared, the lowest one's relaxation strains the crystal by up to 3.4% and shifts atoms by up to 0.27 Å.", "Without a U, the gap in r²SCAN of a compound with moments on an open d shell can be several times too narrow."]}, "run_times": {"this_property": ["r²SCAN relaxation in a fixed cell, 9 runs (104 atoms, 40 k-points, spin-polarised): from 3.6 min to 4.2 min (both of those: 5 steps) on 16 vCPUs (AMD EPYC), summing to 35 min.", "r²SCAN single point with band energies, 3 runs (104 atoms, 40 k-points, bands at 47 k-points, spin-polarised): 3.9 to 5.3 min each on 16 vCPUs (AMD EPYC), summing to 13 min.", "Together these used 13 vCPU-hours."]}}